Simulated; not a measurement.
{"formula": "C6H12ClNO3", "space_group": "P2_1", "property": "spin–orbit splittings at the band edges", "method": {"name": "r²SCAN with spin–orbit coupling", "program": "dft", "known_error": "In our tests on 11 semiconductors with no atom heavier than tellurium, r²SCAN's split-off energies were typically 5% under the measured ones (in Carrier and Wei, arXiv:cond-mat/0403409), while its gaps are usually too narrow, and its spin splittings have had only one test against measurement (Sakano et al., arXiv:1205.3005)."}, "notes": ["The bands, and so the gap, were made self-consistent with spin–orbit coupling, with no atom moved.", "Coordinates of k are in the reciprocal axes of the conventional cell.", "The remaining notes are on the crystal's structure and ground state.", "In a crystal of molecules, the gap in r²SCAN+rVV10 was typically 35 to 45% narrower than by G₀W₀ in our tests."], "values": {"r²SCAN_gap_without_the_coupling_eV": 5.08, "r²SCAN_gap_with_the_coupling_eV": 5.08, "valence_top_at": "zone-boundary point k = (0.5, 0, 0)", "conduction_bottom_at": "Γ", "valence_spin_splitting_meV": 0, "valence_spin_splitting_coefficient_α_eV_Å": "under 0.05", "conduction_spin_splitting_meV": 0, "conduction_spin_splitting_coefficient_α_eV_Å": "under 0.05"}, "structure": {"cell": {"a": 5.611, "b": 10.101, "c": 7.184, "beta": 106.39}, "sites": [["C", "2a", 0.0462, 0, 0.4899], ["C", "2a", 0.055, 0.7982, 0.8825], ["C", "2a", 0.084, 0.9355, 0.8067], ["C", "2a", 0.1373, 0.5828, 0.4397], ["C", "2a", 0.166, 0.5076, 0.2644], ["C", "2a", 0.2797, 0.0174, 0.9468], ["H", "2a", -0.0129, 0.8089, 0.011], ["H", "2a", 0.0533, 0.6806, 0.4021], ["H", "2a", 0.0818, 0.2428, 0.2286], ["H", "2a", 0.1993, 0.5711, 0.152], ["H", "2a", 0.2247, 0.0301, 0.0794], ["H", "2a", 0.2959, 0.1139, 0.8836], ["H", "2a", 0.3181, 0.4363, 0.3101], ["H", "2a", 0.3385, 0.6443, 0.7191], ["H", "2a", 0.3854, 0.7506, 0.0546], ["H", "2a", 0.455, 0.5102, 0.6343], ["H", "2a", 0.4603, 0.9685, 0.9813], ["H", "2a", 0.4843, 0.6634, 0.5431], ["O", "2a", 0.087, 0.0085, 0.3343], ["O", "2a", 0.1664, 0.9174, 0.6293], ["O", "2a", 0.2788, 0.7243, 0.9263], ["N", "2a", 0.3708, 0.6013, 0.5966], ["Cl", "2a", 0.4053, 0.2892, 0.655]], "relaxed_in": "r²SCAN+rVV10", "starting_structure": "a measured one from the Crystallography Open Database"}, "ground_state": {"method": "r²SCAN+rVV10", "program": "dft", "energy_above_hull_meV_per_atom": 146, "magnetic_order": "none"}, "notes_on_the_results": {"notes": ["Without the coupling, neither edge is a threefold level that lies clear of the other bands, so no split-off energy is given.", "Spins at the valence edge: the band's two branches lie within 1 meV of each other. Near the zone-boundary point k = (0.5, 0, 0) they have no splitting that is linear in k, or one with a coefficient under 0.05 eV Å. The fit gives about 0.045, which is too small to be resolved here.", "Spins at the conduction edge: the band's two branches lie within 1 meV of each other. Near Γ they have no splitting that is linear in k, or one with a coefficient under 0.05 eV Å."]}, "run_times": {"this_property": ["r²SCAN single point (46 atoms, 24 k-points): 15 s on 4 vCPUs (AMD EPYC).", "r²SCAN single point (46 atoms, 108 k-points): 18 s on 16 vCPUs (AMD EPYC).", "r²SCAN single point with band energies, 3 runs (46 atoms, 24 k-points): from 6 s (bands at 9 k-points) to 20 s (bands at 76 k-points) on 16 vCPUs (AMD EPYC), summing to 35 s.", "r²SCAN+SOC single point with band energies (46 atoms, 24 k-points, with a search for the band edges over many further k-points): 98 s on 16 vCPUs (AMD EPYC).", "Together these used 41 vCPU-minutes."]}}